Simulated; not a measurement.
{"material": "monolayer GaTe on RhTe₂", "family": "contacts to monolayer semiconductors", "design": {"channel": "GaTe", "contact": "RhTe2", "face": null}, "system": "monolayer GaTe on RhTe₂", "channel": "GaTe", "contact": "RhTe₂", "contact_structure": "1T", "contact_face": "(0001)", "method": "One unstrained sheet on a slab of the contact, relaxed in r²SCAN+rVV10 by our DFT code, with 0.1 eV of Gaussian smearing, from a structure that the learned potential PET-MAD had chosen and relaxed. The free sheet's HSE06 band edges, with spin–orbit shifts from r²SCAN in VASP, are placed by the electrostatic potential at the sheet's innermost atoms. The values are the cells' weighted mean.", "check_against_measurements": {"summary": "Against published spectra of 18 monolayers on clean conductors (such as those of Bruix et al.), hole barriers were 0.20 eV off (root mean square, and 0.64 at worst), and the change from one channel to another 0.13 eV off, while three monolayer transistors' electron barriers (Xing et al. and Liu et al.) were 0.16 to 0.63 eV under the calculated ones. The change from one contact to another is much less sure: in those spectra it was 0.23 eV off, no better than predicting no change (0.20), and in devices, mostly of thicker flakes that were calculated as one sheet, it was 0.34 eV off against 0.42, a gain that rests on one laboratory's series, with only 5 of 14 large calculated changes measured at half their size or more. One more measured contact gave no result, as its relaxation didn't settle. A later comparison, with one spectrum each of MoSSe, WSSe, PtTe₂, phosphorene, arsenene and PbI₂ (such as that of Sakano et al.), was worse: their hole barriers were 0.38 eV off (0.73 for phosphorene), and a change of channel 0.41 eV, against 0.73 for predicting none. Beyond those, only the dichalcogenides of Mo and W, PtSe₂, InSe and GaSe were compared. The other properties, the metallic compounds and most of the other contacts weren't.", "properties": {"electron barrier": {"bar": "missed, with an error of 0.23 eV in a change of contact in spectra, against 0.20 for predicting no change, though it met the bar in devices and, over all the spectra, for a change of channel", "least_change_taken_as_resolved": "0.45 eV"}, "hole barrier": {"bar": "missed, with an error of 0.23 eV in a change of contact in spectra, against 0.20 for predicting no change, though it met the bar in devices and, over all the spectra, for a change of channel", "least_change_taken_as_resolved": "0.45 eV"}}, "failed": {"a barrier's change between two contacts, against spectra": "an error in a change of 0.23 eV, against a bar of 0.40 and 0.20 for predicting no change, though it beat that against devices"}}, "limits": "This is an ideal, clean and static contact to an undoped sheet, unlike a metal that is evaporated straight onto one. The free sheet's edges are moved rigidly, which leaves out the contact's screening of the gap and the mixing of their states. Barriers read from transistors can be far lower. Only pure Fe, Co and Ni have spin, and no charge density wave is looked for, though a contact's free top layer can relax into one. The sheet can shift one thin slab's work function by up to about 0.3 eV.", "definitions": "The electron barrier is the sheet's conduction edge less the Fermi level, and the hole barrier the Fermi level less its valence edge. The spacing is between the two facing planes of atoms. The work of separation parts the two without letting either relax.", "free_sheet": {"structure": "GaSe type", "lattice_A": [4.064, 4.064], "ionisation_energy_eV": 5.626, "electron_affinity_eV": 3.504}, "values": {"electron_barrier_eV": 1.035, "hole_barrier_eV": 1.088, "work_function_of_slab_underside_eV": 5.188, "vacuum_level_change_on_adding_sheet_eV": -0.658, "rigid_work_of_separation_J_per_m2": 0.285, "spacing_between_outer_planes_A": 3.469}, "cells": [{"contact_thickness": "2 layers", "contact_strains": [-0.0041, -0.0041], "area_A2": 171.63, "weight": 0.899, "values": {"electron_barrier_eV": 1.041, "hole_barrier_eV": 1.081, "work_function_of_slab_underside_eV": 5.198, "vacuum_level_change_on_adding_sheet_eV": -0.662, "rigid_work_of_separation_J_per_m2": 0.274, "spacing_between_outer_planes_A": 3.508}, "largest_force_eV_per_A": 0.008, "structure_from_learned_potential": {"cell_A": [[-0.0, 14.078, 0.0], [-12.192, -7.039, 0.0], [0.0, 0.0, 30.811]], "symbols": ["Ga", "Ga", "Te", "Te", "Ga", "Ga", "Te", "Te", "Ga", "Ga", "Te", "Te", "Ga", "Ga", "Te", "Te", "Ga", "Ga", "Te", "Te", "Ga", "Ga", "Te", "Te", "Ga", "Ga", "Te", "Te", "Ga", "Ga", "Te", "Te", "Ga", "Ga", "Te", "Te", "Ga", "Ga", "Te", "Te", "Ga", "Ga", "Te", "Te", "Ga", "Ga", "Te", "Te", "Te", "Te", "Te", "Te", "Te", "Te", "Te", "Te", "Te", "Te", "Te", "Te", "Te", "Rh", "Rh", "Rh", "Rh", "Rh", "Rh", "Rh", "Rh", "Rh", "Rh", "Rh", "Rh", "Rh", "Te", "Te", "Te", "Te", "Te", "Te", "Te", "Te", "Te", "Te", "Te", "Te", "Te", "Te", "Te", "Te", "Te", "Te", "Te", "Te", "Te", "Te", "Te", "Te", "Te", "Te", "Rh", "Rh", "Rh", "Rh", "Rh", "Rh", "Rh", "Rh", "Rh", "Rh", "Rh", "Rh", "Rh", "Te", "Te", "Te", "Te", "Te", "Te", "Te", "Te", "Te", "Te", "Te", "Te", "Te"], "positions_A": [[-12.293, 5.507, 22.534], [-12.284, 5.511, 20.109], [-12.304, 7.859, 23.796], [-12.314, 7.868, 18.855], [-8.242, 5.509, 22.53], [-8.243, 5.513, 20.102], [-8.247, 7.851, 23.81], [-8.237, 7.85, 18.815], [-10.269, 9.028, 22.519], [-10.265, 9.037, 20.09], [-10.285, 11.376, 23.783], [-10.282, 11.362, 18.786], [-12.312, 12.545, 22.489], [-12.311, 12.545, 20.055], [-12.296, 14.884, 23.778], [-12.294, 14.895, 18.789], [-6.211, 9.006, 22.528], [-6.203, 8.998, 20.1], [-6.226, 11.358, 23.796], [-6.196, 11.334, 18.832], [-8.249, 12.532, 22.5], [-8.25, 12.524, 20.068], [-8.254, 14.874, 23.789], [-8.238, 14.867, 18.795], [-10.269, 16.062, 22.497], [-10.264, 16.059, 20.064], [-10.266, 18.397, 23.8], [-10.257, 18.426, 18.818], [-2.146, 9.012, 22.516], [-2.134, 9.0, 20.087], [-2.138, 11.359, 23.794], [-2.122, 11.368, 18.862], [-4.184, 12.527, 22.539], [-4.181, 12.514, 20.115], [-4.188, 14.887, 23.792], [-4.193, 14.871, 18.877], [-6.229, 16.062, 22.527], [-6.241, 16.055, 20.101], [-6.215, 18.407, 23.807], [-6.226, 18.402, 18.829], [-2.155, 16.073, 22.533], [-2.16, 16.079, 20.108], [-2.146, 18.424, 23.793], [-2.177, 18.411, 18.816], [-4.191, 19.585, 22.525], [-4.194, 19.579, 20.097], [-4.175, 21.926, 23.809], [-4.171, 21.915, 18.813], [0.024, -0.042, 15.265], [-0.871, 3.772, 15.314], [-3.71, 1.114, 15.241], [-6.57, -1.557, 15.298], [-9.346, -4.335, 15.347], [-1.893, 7.568, 15.343], [-4.648, 4.896, 15.342], [-7.482, 2.217, 15.328], [-10.303, -0.523, 15.359], [-2.854, 11.374, 15.254], [-5.65, 8.685, 15.347], [-8.424, 5.941, 15.361], [-11.282, 3.224, 15.323], [-1.502, 1.624, 13.876], [-2.464, 5.391, 13.927], [-5.305, 2.757, 13.904], [-8.143, 0.063, 13.918], [-10.877, -2.697, 13.927], [-3.467, 9.167, 13.917], [-6.244, 6.502, 13.946], [-9.087, 3.804, 13.933], [-11.898, 1.053, 13.928], [-4.39, -1.053, 13.866], [-7.178, -3.757, 13.926], [-9.952, 7.574, 13.928], [-0.638, 11.876, 13.884], [-2.174, -0.541, 12.502], [-3.096, 3.248, 12.516], [-5.959, 0.597, 12.513], [-8.716, -2.116, 12.522], [-11.488, -4.858, 12.522], [-4.052, 6.995, 12.535], [-6.9, 4.359, 12.535], [-9.728, 1.651, 12.524], [-0.279, 5.929, 12.524], [-4.995, 10.827, 12.517], [-7.775, 8.143, 12.538], [-10.628, 5.425, 12.526], [-1.272, 9.698, 12.52], [0.0, 0.0, 9.8], [-0.938, 3.79, 9.8], [-3.751, 1.083, 9.8], [-6.565, -1.624, 9.8], [-9.378, -4.332, 9.8], [-1.876, 7.58, 9.8], [-4.689, 4.873, 9.8], [-7.502, 2.166, 9.8], [-10.316, -0.541, 9.8], [-2.813, 11.37, 9.8], [-5.627, 8.663, 9.8], [-8.44, 5.956, 9.8], [-11.254, 3.249, 9.8], [-1.563, 1.624, 8.423], [-2.501, 5.414, 8.423], [-5.314, 2.707, 8.423], [-8.128, 0.0, 8.423], [-10.941, -2.707, 8.423], [-3.439, 9.205, 8.423], [-6.252, 6.497, 8.423], [-9.066, 3.79, 8.423], [-11.879, 1.083, 8.423], [-4.376, -1.083, 8.423], [-7.19, -3.79, 8.423], [-10.003, 7.58, 8.423], [-0.625, 11.912, 8.423], [-2.188, -0.541, 7.0], [-3.126, 3.249, 7.0], [-5.94, 0.541, 7.0], [-8.753, -2.166, 7.0], [-11.566, -4.873, 7.0], [-4.064, 7.039, 7.0], [-6.877, 4.332, 7.0], [-9.691, 1.624, 7.0], [-0.313, 5.956, 7.0], [-5.002, 10.829, 7.0], [-7.815, 8.122, 7.0], [-10.628, 5.414, 7.0], [-1.25, 9.746, 7.0]]}, "structure_after_dft": {"cell_A": [[-0.0, 14.078, 0.0], [-12.192, -7.039, 0.0], [0.0, 0.0, 30.811]], "symbols": ["Ga", "Ga", "Te", "Te", "Ga", "Ga", "Te", "Te", "Ga", "Ga", "Te", "Te", "Ga", "Ga", "Te", "Te", "Ga", "Ga", "Te", "Te", "Ga", "Ga", "Te", "Te", "Ga", "Ga", "Te", "Te", "Ga", "Ga", "Te", "Te", "Ga", "Ga", "Te", "Te", "Ga", "Ga", "Te", "Te", "Ga", "Ga", "Te", "Te", "Ga", "Ga", "Te", "Te", "Te", "Te", "Te", "Te", "Te", "Te", "Te", "Te", "Te", "Te", "Te", "Te", "Te", "Rh", "Rh", "Rh", "Rh", "Rh", "Rh", "Rh", "Rh", "Rh", "Rh", "Rh", "Rh", "Rh", "Te", "Te", "Te", "Te", "Te", "Te", "Te", "Te", "Te", "Te", "Te", "Te", "Te", "Te", "Te", "Te", "Te", "Te", "Te", "Te", "Te", "Te", "Te", "Te", "Te", "Te", "Rh", "Rh", "Rh", "Rh", "Rh", "Rh", "Rh", "Rh", "Rh", "Rh", "Rh", "Rh", "Rh", "Te", "Te", "Te", "Te", "Te", "Te", "Te", "Te", "Te", "Te", "Te", "Te", "Te"], "positions_A": [[-12.295, 5.505, 22.497], [-12.281, 5.512, 20.07], [-12.307, 7.856, 23.742], [-12.317, 7.872, 18.827], [-8.241, 5.506, 22.493], [-8.243, 5.513, 20.065], [-8.249, 7.846, 23.761], [-8.238, 7.848, 18.784], [-10.268, 9.021, 22.481], [-10.26, 9.037, 20.052], [-10.287, 11.372, 23.727], [-10.288, 11.361, 18.759], [-12.315, 12.54, 22.452], [-12.314, 12.545, 20.018], [-12.298, 14.88, 23.723], [-12.298, 14.893, 18.754], [-6.212, 9.002, 22.494], [-6.204, 8.991, 20.066], [-6.225, 11.354, 23.745], [-6.2, 11.327, 18.804], [-8.247, 12.525, 22.464], [-8.252, 12.52, 20.032], [-8.256, 14.87, 23.729], [-8.246, 14.861, 18.771], [-10.272, 16.061, 22.458], [-10.273, 16.06, 20.025], [-10.268, 18.394, 23.746], [-10.259, 18.427, 18.786], [-2.147, 9.008, 22.477], [-2.134, 8.993, 20.047], [-2.138, 11.355, 23.739], [-2.124, 11.368, 18.836], [-4.184, 12.524, 22.503], [-4.185, 12.512, 20.078], [-4.192, 14.882, 23.742], [-4.201, 14.868, 18.845], [-6.228, 16.06, 22.488], [-6.249, 16.058, 20.06], [-6.218, 18.4, 23.758], [-6.234, 18.399, 18.789], [-2.158, 16.066, 22.496], [-2.165, 16.078, 20.07], [-2.149, 18.418, 23.738], [-2.185, 18.412, 18.787], [-4.196, 19.577, 22.488], [-4.204, 19.572, 20.059], [-4.174, 21.92, 23.753], [-4.175, 21.91, 18.786], [0.018, -0.057, 15.227], [-0.861, 3.77, 15.28], [-3.717, 1.113, 15.199], [-6.595, -1.55, 15.265], [-9.359, -4.34, 15.319], [-1.902, 7.554, 15.314], [-4.642, 4.895, 15.317], [-7.497, 2.215, 15.301], [-10.316, -0.527, 15.337], [-2.866, 11.359, 15.209], [-5.669, 8.685, 15.32], [-8.437, 5.926, 15.332], [-11.3, 3.196, 15.294], [-1.502, 1.624, 13.882], [-2.46, 5.383, 13.915], [-5.32, 2.761, 13.912], [-8.169, 0.071, 13.907], [-10.871, -2.691, 13.912], [-3.48, 9.149, 13.915], [-6.25, 6.495, 13.955], [-9.109, 3.793, 13.926], [-11.911, 1.032, 13.911], [-4.406, -1.056, 13.878], [-7.194, -3.753, 13.923], [-9.956, 7.572, 13.926], [-0.643, 11.858, 13.885], [-2.184, -0.548, 12.507], [-3.109, 3.234, 12.513], [-5.972, 0.596, 12.516], [-8.715, -2.11, 12.503], [-11.493, -4.86, 12.517], [-4.061, 6.976, 12.53], [-6.921, 4.354, 12.538], [-9.752, 1.65, 12.504], [-0.286, 5.911, 12.499], [-5.002, 10.822, 12.518], [-7.778, 8.142, 12.54], [-10.644, 5.425, 12.519], [-1.288, 9.685, 12.513], [0.0, 0.0, 9.852], [-0.938, 3.79, 9.852], [-3.751, 1.083, 9.852], [-6.565, -1.624, 9.852], [-9.378, -4.332, 9.852], [-1.876, 7.58, 9.852], [-4.689, 4.873, 9.852], [-7.502, 2.166, 9.852], [-10.316, -0.541, 9.852], [-2.813, 11.37, 9.852], [-5.627, 8.663, 9.852], [-8.44, 5.956, 9.852], [-11.254, 3.249, 9.852], [-1.563, 1.624, 8.486], [-2.501, 5.414, 8.486], [-5.314, 2.707, 8.486], [-8.128, 0.0, 8.486], [-10.941, -2.707, 8.486], [-3.439, 9.205, 8.486], [-6.252, 6.497, 8.486], [-9.066, 3.79, 8.486], [-11.879, 1.083, 8.486], [-4.376, -1.083, 8.486], [-7.19, -3.79, 8.486], [-10.003, 7.58, 8.486], [-0.625, 11.912, 8.486], [-2.188, -0.541, 7.065], [-3.126, 3.249, 7.065], [-5.94, 0.541, 7.065], [-8.753, -2.166, 7.065], [-11.566, -4.873, 7.065], [-4.064, 7.039, 7.065], [-6.877, 4.332, 7.065], [-9.691, 1.624, 7.065], [-0.313, 5.956, 7.065], [-5.002, 10.829, 7.065], [-7.815, 8.122, 7.065], [-10.628, 5.414, 7.065], [-1.25, 9.746, 7.065]]}}, {"contact_thickness": "2 layers", "contact_strains": [0.0366, 0.0366], "area_A2": 14.3, "weight": 0.101, "values": {"electron_barrier_eV": 0.973, "hole_barrier_eV": 1.149, "work_function_of_slab_underside_eV": 5.092, "vacuum_level_change_on_adding_sheet_eV": -0.626, "rigid_work_of_separation_J_per_m2": 0.382, "spacing_between_outer_planes_A": 3.114}, "largest_force_eV_per_A": 0.007, "structure_from_learned_potential": {"cell_A": [[4.064, 0.0, 0.0], [-2.032, 3.519, 0.0], [0.0, 0.0, 29.917]], "symbols": ["Ga", "Ga", "Te", "Te", "Te", "Rh", "Te", "Te", "Rh", "Te"], "positions_A": [[0.057, 0.059, 21.642], [0.058, 0.057, 19.214], [0.058, 2.405, 22.917], [0.06, 2.403, 17.944], [0.068, 0.044, 14.795], [2.1, 1.214, 13.54], [0.073, 2.392, 12.264], [0.0, 0.0, 9.542], [2.032, 1.173, 8.283], [0.0, 2.346, 7.0]]}, "structure_after_dft": {"cell_A": [[4.064, 0.0, 0.0], [-2.032, 3.519, 0.0], [0.0, 0.0, 29.917]], "symbols": ["Ga", "Ga", "Te", "Te", "Te", "Rh", "Te", "Te", "Rh", "Te"], "positions_A": [[0.057, 0.053, 21.589], [0.057, 0.051, 19.161], [0.057, 2.399, 22.848], [0.057, 2.398, 17.896], [0.05, 0.037, 14.783], [2.08, 1.209, 13.57], [0.055, 2.387, 12.247], [0.0, 0.0, 9.622], [2.032, 1.173, 8.36], [0.0, 2.346, 7.073]]}}], "notes_on_the_results": {"notes": ["in the first cell, the contact's top layer has distorted, by up to 0.10 Å, as in a charge density wave that fits this cell or by the sheet's pull, while the slab's bottom was held flat, so the barriers and the step in the vacuum level include any change that this makes in the contact"]}, "run_times": ["starting structure from the learned potential PET-MAD, 2 runs (10 to 126 atoms): 23 to 39 s each on 16 vCPUs (AMD EPYC).", "r²SCAN+rVV10 relaxation in our DFT code (126 atoms): 709 s on 60 vCPUs (AMD EPYC).", "r²SCAN+rVV10 single point in our DFT code (126 atoms): 299 s on 60 vCPUs (AMD EPYC).", "r²SCAN+rVV10 single points on the whole and its two parts in our DFT code (126 atoms): 609 s on 60 vCPUs (Intel Xeon).", "r²SCAN+rVV10 relaxation in our DFT code (10 atoms): 47 s on 16 vCPUs (Intel Xeon).", "r²SCAN+rVV10 single point in our DFT code (10 atoms): 38 s on 16 vCPUs (Intel Xeon).", "r²SCAN+rVV10 single points on the whole and its two parts in our DFT code (10 atoms): 26 s on 16 vCPUs (AMD EPYC)."]}